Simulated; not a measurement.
{"formula": "Pr4(SeO3)2(SeO4)F6", "space_group": "C2/c", "property": "effective masses", "method": {"name": "r²SCAN without spin–orbit coupling or phonons, as the bare bands' conductivity masses, averaged over each edge's carriers at 300 K", "program": "Our DFT code and BoltzTraP2 26.3.1"}, "notes": ["A carrier's mass is the harmonic mean over directions.", "The distance to the next band is the least at one k-point, among the states within 0.1 eV of the edge.", "Real 4f levels, which are left out, can lie within the gap, and then take the place of a band edge.", "Values are capped at 50 mₑ. A heavier mass is only rough, and the interpolation's noise can make it far too light.", "Coordinates of k are in the reciprocal axes of the conventional cell.", "The remaining notes are on the crystal's structure and ground state.", "Pr is calculated as trivalent, with its 4f electrons held in the core, so their moment and levels are left out. Its PAW file is pslibrary's, regenerated with an added f projector that was set by agreement with VASP.", "Pr's filled 4f level can really lie above the anions' bands, and narrow the gap greatly.", "The gap in r²SCAN is usually too narrow, unless a real 4f level lies inside it."], "caution": "Some of these results are doubtful; see the notes after them.", "values": {"electron_mass_mₑ": 2.5, "electron_masses_by_direction_mₑ": {"along b": 1.6, "along c": 1.8, "normal to the bc plane": "over 50"}, "electron_density_of_states_mass_mₑ": 3.4, "effective_density_of_conduction_states_at_300_K_per_cm3": 1.6e+20, "conduction_bottom_at": "zone-boundary point k = (0.5, 0.5, 0)", "distance_to_the_next_conduction_band_eV": 0.31, "hole_mass_mₑ": 4.7, "hole_masses_by_direction_mₑ": {"at 16° from the normal to the bc plane": 2.4, "at 16° from c": 7.0, "along b": 15}, "hole_density_of_states_mass_mₑ": 5.3, "effective_density_of_valence_states_at_300_K_per_cm3": 3e+20, "valence_top_at": "Γ", "distance_to_the_next_valence_band_eV": 0.0}, "structure": {"cell": {"a": 22.363, "b": 7.135, "c": 8.403, "beta": 99.64}, "sites": [["Pr", "8f", 0.1295, 0.0823, 0.0276], ["Pr", "8f", 0.2126, 0.4326, 0.6676], ["Se", "4e", 0, 0.8944, 0.25], ["Se", "8f", 0.0929, 0.4245, 0.3588], ["O", "8f", 0.0203, 0.224, 0.9176], ["O", "8f", 0.0607, 0.0241, 0.2412], ["O", "8f", 0.1182, 0.3582, 0.1893], ["O", "8f", 0.1263, 0.2684, 0.5024], ["O", "8f", 0.1445, 0.3945, 0.8961], ["F", "8f", 0.1789, 0.0321, 0.7961], ["F", "8f", 0.2242, 0.2403, 0.1294], ["F", "8f", 0.2445, 0.1048, 0.5812]], "relaxed_in": "r²SCAN", "starting_structure": "a measured one from the Crystallography Open Database"}, "ground_state": {"method": "r²SCAN", "program": "our DFT code", "energy_above_hull_meV_per_atom": 0, "magnetic_order_without_4f_moments": "none"}, "notes_on_the_results": {"notes": ["Electrons, whose edge lies at the zone-boundary point k = (0.5, 0.5, 0): 1.58 mₑ along b, 1.75 along c and 120 normal to the bc plane, with a harmonic mean of 2.47. Their density-of-states mass, with all bands and valleys, is 3.39 mₑ. At the edge's own wavevector, the next band lies 0.51 eV higher. Among the states within 0.1 eV of the edge, that vertical distance falls to about 0.31 eV."], "on_the_method": {"known_error": "We have no test on bands as narrow as its holes', whose masses depend strongly on the functional, and whose real carriers often hop as small polarons."}}, "run_times": {"this_property": ["Our DFT code, r²SCAN single point with band energies, 6 runs (46 atoms, 15 k-points): from 10 s (bands at 1 k-point) to 2.7 min (bands at 320 k-points) on 16 vCPUs (AMD EPYC), summing to 8.1 min.", "BoltzTraP2, band interpolation and Boltzmann transport (46 atoms, 10 bands, 360 irreducible k-points): 5 s on 4 vCPUs (AMD EPYC).", "Together these used 2.2 vCPU-hours."]}}